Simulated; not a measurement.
{"formula": "Sr3P6O6N8", "space_group": "P-3", "property": "point defect", "of": {"defect": "C on O's site"}, "method": {"name": "HSE06 supercell at one k-point, with the atoms held where r²SCAN left them after a search in PBEsol, and corrected for its size", "program": "VASP 6.6.1, with our DFT code for the band gap and the permittivities, and pydefect 0.10.1 for the correction"}, "notes": ["Charges from +4 to −2 were calculated, in a supercell of 69 atoms whose images lie 9.5 Å apart. There, at one mean-value k-point, away from Γ, VASP relaxed 22 defect structures with PBEsol, and then, with r²SCAN, the best at each charge that the defect held. A relaxation stops, often at its first step in the second functional, once it is predicted to gain under 4 meV more in the first or 8 meV in the second, and that gain is counted. One that runs out of steps may have up to 50 meV left. The size correction (after Kumagai and Oba) uses a static permittivity of 9.9 to 12.9 by axis.", "The remaining notes are on the crystal's structure and ground state.", "The gap in r²SCAN is typically 20 to 30% too narrow, by our tests."], "caution": "Some of these results are doubtful; see the notes after them.", "values": {"host_band_gap_eV": 6.01, "stable_charges": null, "transition_levels": [{"charges": "+4/+3", "above_valence_band_eV": 0.11, "below_conduction_band_eV": 5.9}, {"charges": "+3/+2", "above_valence_band_eV": 0.53, "below_conduction_band_eV": 5.48}, {"charges": "+2/+1", "above_valence_band_eV": 0.98, "below_conduction_band_eV": 5.03}, {"charges": "+1/-1", "above_valence_band_eV": null, "below_conduction_band_eV": null}, {"charges": "-1/-2", "above_valence_band_eV": 3.54, "below_conduction_band_eV": 2.47}]}, "structure": {"cell": {"a": 7.312, "c": 6.031}, "sites": [["Sr", "1a", 0, 0, 0], ["Sr", "2d", "1/3", "2/3", 0.1158], ["P", "6g", 0.176, 0.3982, 0.6104], ["O", "6g", 0.0739, 0.3641, 0.8387], ["N", "2d", "1/3", "2/3", 0.58], ["N", "6g", 0.0275, 0.3302, 0.3942]], "relaxed_in": "r²SCAN", "starting_structure": "a measured one from the Crystallography Open Database"}, "ground_state": {"method": "r²SCAN", "program": "our DFT code", "energy_above_hull_meV_per_atom": 0, "magnetic_order": "none"}, "notes_on_the_results": {"notes": ["VASP then ran HSE06 on seven of the defect's structures and on the perfect cell, with the atoms held. Those are the states that were stable in r²SCAN or might become so, and the hybrid hasn't tested any other charge. The valence-band top is the perfect cell's highest level, moved by r²SCAN's step from its k-point to the true top, and the gap of 6.0 eV is HSE06's by our DFT code.", "The study in r²SCAN has these doubts. The closed shell at a charge of 0 came out unstable beside a stable open one, from whose structure it wasn't started. So a lower form or spin of it may have been missed, and its energy and levels aren't settled. The hybrid ran only on its structures, so a level beside a charge of 0 isn't settled here either.", "As the Fermi level rises through the gap, the defect's charge seems to go from +4 to +3, then +2, then +1, then −1, then −2. (+4/+3) lies 0.11 eV above the valence-band top and 5.90 eV below the conduction-band bottom. (+3/+2) lies 0.53 eV above the valence-band top and 5.48 eV below the conduction-band bottom. (+2/+1) lies 0.98 eV above the valence-band top and 5.03 eV below the conduction-band bottom. (+1/−1) isn't settled, and came out 2.23 eV above the valence-band top and 3.79 eV below the conduction-band bottom. It takes more than one electron at once (negative U), and there the charge 0 lies 0.13 eV higher. (−1/−2) lies 3.54 eV above the valence-band top and 2.47 eV below the conduction-band bottom.", "Counting from the valence-band top, the study from r²SCAN's energies, in the same gap, has (+4/+3) at 0.15 eV; (+3/+2) at 0.48 eV; (+2/+1) at 0.88 eV; (+1/−1) at 2.16 eV; (−1/−2) at 3.59 eV. Not all of that study's levels are settled.", "At a charge of −2, it has 1 P at 1.59 Å, where O had 1 P at 1.53 Å. At a charge of −1, with one unpaired electron and 73% of the atoms' spin on one C, it has 1 P at 1.65 Å, where O had 1 P at 1.53 Å. At a charge of +1, with one unpaired electron and 71% of the atoms' spin on one C, it has 1 N at 1.54 Å and 1 P at 1.78 Å, where O had 1 P at 1.53 Å, and lies 1.2 Å off the site. At a charge of +2, it has 1 N at 1.39 Å, where O had 1 P at 1.53 Å (of which 1 P is now 1.82 Å away), and lies 1.4 Å off the site. At a charge of +3, with one unpaired electron and 63% of the atoms' spin on one P and one N, it has 1 O at 1.27 Å and 1 N at 1.28 Å, where O had 1 P at 1.53 Å (of which 1 P is now 1.82 Å away), and lies 1.3 Å off the site, and one O atom has moved 1.9 Å towards the defect's site.", "At a charge of +3, HSE06 leaves a force of 1.0 eV/Å, net of any in the perfect cell, on an atom, so that state might gain up to some tenths of an eV by relaxing.", "That near the valence-band top, and at so high a charge, (+4/+3) may not lie in the gap at all, given the error of the correction for the cell's size.", "No charge more positive than +4 was calculated, though it may reach one, so a level may be missing. Only the nearest neighbours are listed, so longer bonds may be left out.", "In the study in r²SCAN, the last hole at a charge of +4 is bound hardly more deeply, if at all, than one that traps itself in the perfect crystal, which gains 0.29 eV with its self-interaction avoided. So it may belong or pass to the host, and that charge may not be stable. HSE06 often makes so wide a gap too narrow, by a few tenths of an eV or, in the widest, by over 2 eV, so levels may lie further from one edge or both than is given, and one just inside the true gap may be missed."], "on_the_method": {"known_error": "Only two deep acceptors' levels were checked, which were 0.06 and 0.13 eV deeper than measured."}}, "run_times": {"this_property": ["Our DFT code, r²SCAN single point (23 atoms, 4×4×4 k-mesh): 12 s on 4 vCPUs (AMD EPYC).", "Our DFT code, HSE06 single point with band energies (23 atoms, 3×3×3 k-mesh, bands at 2 k-points): 49 s on 16 vCPUs (AMD EPYC).", "Our DFT code, r²SCAN single point with band energies (23 atoms, 80 k-points, bands at 4 k-points): 10 s on 4 vCPUs (AMD EPYC).", "Our DFT code, r²SCAN DFPT Γ-point phonons, permittivity and Born charges with their ground state (23 atoms, 4×4×4 k-mesh, further k-points of its own for the field's response): 53 s on 16 vCPUs (AMD EPYC).", "pydefect, finite-size charge corrections, 31 runs: 2 to 3 s each on 4 vCPUs, summing to 81 s.", "Its runs, timed or not, include those on the perfect crystal, and the semilocal search for the defect's structures."]}}